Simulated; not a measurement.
{"material": "amorphous SiO₂/largely crystalline HfO₂ with an oxide layer of Gd, at 3.6×10¹⁴ cations/cm²", "family": "thinner and thicker dipole layers between amorphous silica and largely crystalline hafnia", "design": {"dopant": "Gd", "codopant": null, "share": 50, "cations": 4}, "added_cations_1e14_per_cm2": {"Gd": 3.63}, "method": "Learned potentials made this structure. NEP89 quenched the two films, and PET-MAD relaxed them, and then, with every mass set to 25 u, melted the middle of the stack at 5000 K, held it at 3200 K for 4.5 ps, cooled it to 1400 K in 9 ps and then to 100 K, and relaxed it. r²SCAN in VASP at 420 eV (PAW, Γ point, dipole correction) then relaxed it for up to 12 steps, towards 0.12 eV/Å. Atoms tagged 0 stayed where the potentials put them, and those tagged 2 moved as one body. A threshold shift is the vacuum step of a blank, which is the same stack with a layer of HfO₂, less this stack's. The learned potential is poor for open 4f shells, so it melted Y in place of Gd, and only the DFT relaxation tells the two apart. There Gd is trivalent, with its 4f electrons held in the core, so their levels are left out of the gap. Our DFT code has no PAW file of Eu, Gd or Yb with 4f in the core, so VASP calculated these cells. The undoped ones are our DFT code's. The blank's layer has as many cations as this one. What HSE06 adds to the blank is taken from a blank with eight. No cell was tested for whether bonds still join the silica to the hafnia.", "check_against_measurements": "At this dose the method failed its check. With La, Al and Y, mean shifts from the blank were 0.165 V off, where predicting no shift gives 0.166, though the three came out in the measured order. From the stack with no layer, which wasn't the check's zero, they were 0.05 V off. The measured values were interpolated or scaled from other doses, and the other elements and quantities are unchecked at this one. Measured with Gd alone, in other stacks: about −0.35 V from a cap of unknown dose, though +0.11 V without the gate's silicon overlayer (Caraveo-Frescas et al., Applied Physics Letters, 2012).", "limits": "There is no silicon channel, gate metal or fixed charge, and the layer was put at the interface by hand. The potentials have no explicit long-range electrostatics. PET-MAD's energies favour large dipoles more than r²SCAN's do, so it probably exaggerates differences between layers. The slab's free faces can set its gap. The melt's height is fixed by an assumed volume for each oxide, which the added thickness mostly repeats.", "note": "This is one small glass. Its step scatters from glass to glass by 0.6 to 1.2 V, depending on the layer, so only the mean of many is a prediction. A state's shares are of its weight inside VASP's PAW spheres, and another division would give other shares.", "zero_of_the_shifts": "The blank only adds HfO₂ to HfO₂, which should shift nothing, yet its vacuum step lies 0.21 ± 0.05 V from that of the stack with no layer, for an unknown cause. So the zero of these shifts is unsure by about that much, and those from the blank were mostly more negative than the measured ones.", "threshold_shift_of_all_cells_V": {"mean": -0.266, "standard_error": 0.08, "cells": 127, "mean_from_the_stack_with_no_layer": -0.051}, "r2SCAN": {"vacuum_step_hafnia_less_silica_eV": -2.414, "slab_gap_eV": 3.652, "highest_filled_state_shares": {"O": 0.97, "Si": 0.01, "Hf": 0.02, "Gd": 0.01}, "lowest_empty_state_shares": {"O": 0.14, "Si": 0.0, "Hf": 0.86, "Gd": 0.0}, "threshold_shift_V": 1.164, "largest_force_left_eV_per_angstrom": 0.072, "dopants": {"Gd": {"effective_coordination_number": 5.48, "oxygen_bond_angstrom": 2.338, "share_of_its_oxygens_on_Si": 0.38, "share_of_its_oxygens_on_Hf": 0.76}}, "Si_O_Si_bridges": 44, "oxygens_on_one_Si": 9, "O_O_bonds": 0}, "structure_from_the_learned_potentials": {"cell_angstrom": [10.5, 10.5, 28.0], "elements": "O O Si O O O O O O Si Si Si Si O O Si O Si O O O Si Si O O Si O O Si O O O O Si O Si Si O O Si O O O O O O O O Si O O O Si O O O O Si Si Si Si O Si Si O O O O O Si O O Hf O O Hf O Hf Hf O O O Hf Hf O O Hf O Hf O Hf O O O Hf O Hf O O O O O Hf O O O O O O O O O O O O O O O O Hf O O Hf Hf O O O Hf O O Hf Hf O O O Hf O O Hf Hf O Hf Hf Hf O Gd Gd O O O O O Gd Gd", "tags": "1100100101001000111011101110101010011110011010010110010101100001001110102121212121212111222222121111122122221112111121111112112222112222122121221111111111", "positions_angstrom": [[10.164, 6.016, 14.001], [4.503, 8.646, 9.954], [0.344, 5.976, 6.245], [9.718, 9.804, 5.434], [4.979, 1.818, 10.315], [4.152, 6.838, 7.932], [7.251, 0.693, 5.318], [8.354, 6.075, 11.87], [0.529, 8.757, 7.552], [9.765, 0.039, 12.904], [0.458, 9.596, 8.924], [3.5, 6.407, 6.505], [4.602, 5.361, 11.01], [6.832, 5.11, 6.795], [0.654, 3.058, 7.977], [5.507, 4.121, 6.664], [7.164, 10.365, 9.768], [8.218, 9.399, 10.549], [8.153, 5.662, 9.194], [6.113, 8.684, 7.938], [2.872, 2.178, 8.844], [4.239, 2.918, 9.334], [7.53, 6.352, 10.506], [4.323, 5.068, 6.048], [0.625, 10.019, 12.193], [1.979, 9.869, 11.402], [5.0, 4.761, 12.456], [5.189, 3.599, 8.172], [1.258, 2.049, 9.064], [5.562, 2.706, 5.792], [6.016, 5.83, 10.386], [8.28, 10.356, 7.521], [1.489, 3.055, 13.232], [6.818, 10.139, 8.204], [4.544, 0.043, 5.402], [4.494, 0.957, 11.62], [4.633, 2.399, 14.435], [5.009, 7.715, 13.005], [9.613, 9.258, 9.741], [5.759, 1.071, 5.955], [3.595, 9.379, 7.552], [3.698, 6.676, 11.188], [9.82, 1.659, 12.728], [9.48, 6.137, 7.175], [4.853, 1.88, 12.927], [8.721, 3.647, 7.525], [3.735, 7.748, 5.543], [1.705, 9.284, 9.922], [0.486, 8.895, 5.918], [0.816, 2.332, 10.597], [7.495, 7.962, 10.487], [1.92, 6.02, 6.723], [4.563, 8.34, 8.356], [10.145, 4.233, 11.896], [1.916, 9.595, 5.473], [3.812, 4.224, 10.193], [0.292, 7.362, 5.349], [4.295, 8.229, 11.554], [0.363, 2.787, 12.115], [8.717, 0.44, 6.05], [3.476, 9.358, 5.924], [0.119, 4.393, 5.766], [10.071, 3.192, 6.76], [9.278, 5.194, 12.873], [9.642, 1.796, 6.048], [0.574, 0.648, 8.548], [2.845, 8.78, 12.256], [2.87, 0.729, 11.436], [6.126, 2.408, 15.285], [8.234, 5.179, 7.662], [8.506, 9.951, 12.034], [5.866, 0.78, 7.551], [6.588, 5.882, 21.155], [6.402, 5.612, 15.053], [4.839, 6.996, 20.864], [4.762, 5.893, 13.989], [6.587, 4.509, 22.628], [4.936, 4.534, 18.534], [1.341, 3.219, 22.256], [8.158, 5.501, 16.795], [3.09, 4.51, 22.626], [4.833, 0.127, 16.962], [8.34, 8.469, 22.251], [3.075, 1.49, 17.068], [1.342, 9.724, 20.669], [1.258, 0.52, 16.972], [8.44, 4.623, 18.572], [10.156, 0.377, 19.003], [3.088, 5.882, 21.153], [3.089, 9.759, 22.627], [10.089, 0.636, 21.151], [10.089, 4.512, 22.628], [3.09, 2.069, 22.682], [6.59, 7.318, 22.68], [1.298, 9.646, 18.504], [1.341, 4.473, 20.672], [7.671, 3.959, 15.425], [3.066, 5.243, 19.042], [10.025, 3.239, 18.586], [7.025, 3.328, 17.777], [1.729, 3.092, 17.052], [8.338, 4.474, 20.673], [8.34, 3.218, 22.255], [10.102, 5.755, 19.037], [10.089, 2.07, 22.68], [3.088, 7.318, 22.678], [4.839, 1.747, 20.865], [10.089, 7.321, 22.679], [8.117, 8.206, 16.294], [6.319, 8.265, 18.264], [4.537, 2.691, 17.805], [8.338, 9.723, 20.667], [9.771, 9.884, 14.371], [10.45, 8.539, 17.638], [8.278, 0.79, 17.075], [2.169, 8.584, 15.512], [8.339, 6.998, 20.864], [9.424, 3.068, 15.912], [2.917, 6.155, 14.678], [6.382, 1.499, 17.298], [3.057, 8.382, 18.246], [6.637, 5.588, 19.062], [10.095, 1.765, 17.243], [6.589, 0.633, 21.155], [3.073, 0.456, 18.937], [4.719, 5.874, 17.135], [10.088, 9.762, 22.621], [1.34, 8.469, 22.252], [4.839, 9.72, 20.67], [1.341, 1.75, 20.864], [6.586, 7.003, 16.613], [1.211, 4.619, 18.447], [4.84, 4.471, 20.67], [6.59, 2.068, 22.681], [6.59, 9.76, 22.626], [4.84, 8.466, 22.254], [1.427, 5.823, 16.84], [8.339, 1.749, 20.864], [3.089, 0.633, 21.156], [3.025, 7.091, 16.543], [1.339, 6.998, 20.863], [4.789, 9.462, 18.604], [10.088, 5.884, 21.156], [4.84, 3.218, 22.253], [3.628, 1.242, 15.096], [3.906, 9.331, 14.311], [1.645, 4.381, 14.865], [4.886, 7.894, 15.679], [3.951, 3.825, 14.735], [5.006, 9.96, 12.041], [6.428, 0.416, 19.013], [8.251, 4.198, 13.642], [10.207, 8.059, 15.376], [8.404, 9.37, 18.263]]}, "structure_after_r2SCAN": {"cell_angstrom": [10.5, 10.5, 28.0], "elements": "O O Si O O O O O O Si Si Si Si O O Si O Si O O O Si Si O O Si O O Si O O O O Si O Si Si O O Si O O O O O O O O Si O O O Si O O O O Si Si Si Si O Si Si O O O O O Si O O Hf O O Hf O Hf Hf O O O Hf Hf O O Hf O Hf O Hf O O O Hf O Hf O O O O O Hf O O O O O O O O O O O O O O O O Hf O O Hf Hf O O O Hf O O Hf Hf O O O Hf O O Hf Hf O Hf Hf Hf O Gd Gd O O O O O Gd Gd", "tags": "1100100101001000111011101110101010011110011010010110010101100001001110102121212121212111222222121111122122221112111121111112112222112222122121221111111111", "positions_angstrom": [[10.041, 5.832, 13.918], [4.474, 8.596, 9.957], [0.344, 5.976, 6.245], [9.718, 9.804, 5.434], [4.951, 1.729, 10.234], [4.152, 6.838, 7.932], [7.251, 0.693, 5.318], [8.285, 6.07, 11.82], [0.529, 8.757, 7.552], [9.684, -0.024, 12.882], [0.458, 9.596, 8.924], [3.5, 6.407, 6.505], [4.57, 5.317, 10.961], [6.832, 5.11, 6.795], [0.654, 3.058, 7.977], [5.507, 4.121, 6.664], [7.147, 10.37, 9.772], [8.189, 9.368, 10.517], [8.146, 5.622, 9.195], [6.113, 8.684, 7.938], [2.878, 2.141, 8.776], [4.235, 2.872, 9.29], [7.47, 6.342, 10.451], [4.323, 5.068, 6.048], [0.58, 9.952, 12.238], [1.919, 9.803, 11.41], [4.992, 4.728, 12.405], [5.189, 3.599, 8.172], [1.274, 2.035, 9.022], [5.562, 2.706, 5.792], [5.956, 5.827, 10.32], [8.28, 10.356, 7.521], [1.383, 2.918, 13.148], [6.818, 10.139, 8.204], [4.544, 0.043, 5.402], [4.434, 0.891, 11.536], [4.426, 2.395, 14.272], [4.958, 7.668, 13.001], [9.599, 9.281, 9.737], [5.759, 1.071, 5.955], [3.595, 9.379, 7.552], [3.649, 6.618, 11.199], [9.702, 1.578, 12.597], [9.48, 6.137, 7.175], [4.742, 1.885, 12.794], [8.721, 3.647, 7.525], [3.735, 7.748, 5.543], [1.664, 9.215, 9.934], [0.486, 8.895, 5.918], [0.819, 2.298, 10.545], [7.461, 7.942, 10.403], [1.92, 6.02, 6.723], [4.563, 8.34, 8.356], [10.034, 4.132, 11.803], [1.916, 9.595, 5.473], [3.784, 4.153, 10.181], [0.292, 7.362, 5.349], [4.253, 8.186, 11.547], [0.272, 2.693, 12.019], [8.717, 0.44, 6.05], [3.476, 9.358, 5.924], [0.119, 4.393, 5.766], [10.071, 3.192, 6.76], [9.14, 5.078, 12.756], [9.642, 1.796, 6.048], [0.574, 0.648, 8.548], [2.792, 8.715, 12.252], [2.811, 0.658, 11.38], [5.906, 2.333, 15.131], [8.234, 5.179, 7.662], [8.448, 9.825, 12.04], [5.866, 0.78, 7.551], [6.328, 5.703, 20.902], [6.219, 5.496, 14.944], [4.58, 6.817, 20.611], [4.579, 5.837, 13.906], [6.327, 4.33, 22.374], [4.697, 4.358, 18.306], [1.081, 3.04, 22.002], [7.999, 5.327, 16.608], [2.83, 4.331, 22.373], [4.598, -0.03, 16.679], [8.08, 8.29, 21.998], [2.812, 1.397, 16.851], [1.082, 9.545, 20.415], [1.02, 0.422, 16.76], [8.218, 4.421, 18.348], [9.923, 0.234, 18.771], [2.828, 5.703, 20.899], [2.829, 9.58, 22.374], [9.83, 0.457, 20.898], [9.829, 4.333, 22.375], [2.83, 1.89, 22.429], [6.33, 7.14, 22.427], [1.082, 9.518, 18.254], [1.081, 4.294, 20.418], [7.454, 3.845, 15.218], [2.825, 5.08, 18.823], [9.786, 3.07, 18.329], [6.765, 3.181, 17.59], [1.54, 3.009, 16.863], [8.078, 4.295, 20.419], [8.08, 3.039, 22.002], [9.841, 5.58, 18.822], [9.83, 1.892, 22.426], [2.829, 7.139, 22.424], [4.58, 1.568, 20.611], [9.83, 7.142, 22.426], [7.874, 8.007, 16.142], [6.08, 8.119, 18.138], [4.305, 2.517, 17.612], [8.078, 9.544, 20.414], [9.648, 9.885, 14.382], [10.222, 8.4, 17.452], [8.01, 0.671, 16.846], [2.031, 8.552, 15.486], [8.079, 6.819, 20.61], [9.197, 2.935, 15.7], [2.705, 6.148, 14.532], [6.118, 1.373, 17.067], [2.828, 8.236, 18.127], [6.392, 5.46, 18.786], [9.831, 1.599, 16.98], [6.329, 0.454, 20.901], [2.84, 0.312, 18.697], [4.454, 5.668, 16.918], [9.829, 9.583, 22.368], [1.081, 8.29, 21.998], [4.579, 9.541, 20.417], [1.081, 1.571, 20.611], [6.387, 6.792, 16.562], [0.97, 4.486, 18.225], [4.58, 4.292, 20.416], [6.33, 1.89, 22.427], [6.33, 9.581, 22.373], [4.58, 8.287, 22.0], [1.183, 5.76, 16.697], [8.079, 1.57, 20.61], [2.829, 0.454, 20.902], [2.817, 6.978, 16.408], [1.079, 6.82, 20.609], [4.55, 9.322, 18.355], [9.829, 5.705, 20.902], [4.58, 3.039, 22.0], [3.41, 1.25, 14.918], [3.852, 9.317, 14.322], [1.401, 4.358, 14.699], [4.714, 7.756, 15.657], [3.777, 3.828, 14.586], [4.951, 9.917, 12.027], [6.155, 0.277, 18.773], [8.052, 4.101, 13.457], [9.996, 7.911, 15.236], [8.152, 9.248, 18.06]]}, "run_times": ["melt and quench of 2 cells with the learned potential PET-MAD, 64 runs (154 atoms): 1,945 to 4,539 s each on 4 vCPUs (AMD EPYC, Intel Xeon).", "r²SCAN relaxation in VASP, 128 runs (154 atoms): 628 to 22,147 s each on 16 vCPUs (AMD EPYC, Intel Xeon).", "HSE06 single point in VASP, 4 runs (154 atoms): 990 to 1,889 s each on 16 vCPUs (AMD EPYC)."]}